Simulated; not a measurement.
{"formula": "Ge8Se7S", "space_group": "P-1", "property": "point defect", "of": {"defect": "Se vacancy", "site": ["Se", "2i", 0.3936, 0.4076, 0.6505]}, "method": {"name": "r²SCAN+rVV10 supercell at one k-point, searched from several starting structures in PBEsol, corrected for its size, and set against HSE06's band edges, with the energies of the states that are stable or nearly so from a larger supercell of 192 atoms", "program": "VASP 6.6.1, with our DFT code for the band edges and the permittivity, and pydefect 0.10.1 for the correction", "known_error": "Seven anion vacancies' levels were 0.6 eV from measured ones on average; formation energies were 0.5 eV off for Schottky and Frenkel pairs, nearly all in halides, and a like calculation of neutral oxygen vacancies was 0.8 eV off; those tests had no larger supercell."}, "notes": ["An element's sites are numbered in the order in which the structure lists them."], "caution": "Some of these results are doubtful; see the notes after them.", "structure": {"cell": {"a": 8.805, "b": 8.805, "c": 11.539, "alpha": 73.81, "beta": 73.65, "gamma": 62.17}, "sites": [["Ge", "2i", 0.088, 0.2162, 0.1227], ["Ge", "2i", 0.0898, 0.4721, 0.6256], ["Ge", "2i", 0.1533, 0.0244, 0.8768], ["Ge", "2i", 0.1587, 0.7781, 0.3762], ["Ge", "2i", 0.3332, 0.7267, 0.6297], ["Ge", "2i", 0.3495, 0.4641, 0.1214], ["Ge", "2i", 0.4004, 0.2845, 0.8785], ["Ge", "2i", 0.409, 0.0274, 0.3754], ["Se", "2i", 0.0305, 0.5211, 0.1459], ["Se", "2i", 0.1023, 0.0964, 0.3512], ["Se", "2i", 0.1471, 0.1537, 0.6481], ["Se", "2i", 0.2808, 0.7701, 0.1469], ["Se", "2i", 0.358, 0.3437, 0.3496], ["Se", "2i", 0.3936, 0.4076, 0.6505], ["Se", "2i", 0.4698, 0.9778, 0.8529], ["S", "2i", 0.2156, 0.7361, 0.8467]], "relaxed_in": "r²SCAN+rVV10", "starting_structure": "an ordered model of a disordered alloy, made by putting other elements into a structure from the Materials Project or the Crystallography Open Database and relaxing it with the learned potential PET-OMat"}, "values": {"host_band_gap_eV": 1.41, "stable_charges": [2, 0], "further_charges_may_be_stable": true, "transition_levels": [{"charges": "+2/0", "above_valence_band_eV": 0.4, "below_conduction_band_eV": 1.01}], "formation_energy_with_fermi_level_at_valence_band_top_eV": {"+2": 1.08, "+1": 1.58, "0": 1.88}, "formation_energy_with_fermi_level_in_mid_gap_eV": 1.88, "growth_for_these_energies": {"favours_the_defect": "most", "chemical_potentials_from_elements_at_0_K_eV": {"Se": -0.48}, "in_equilibrium_with": ["the phases into which the crystal would decompose, in its place", "elemental Ge", "solid GeSe from Alexandria"]}, "capture_of_a_carrier": {"charge_before": 2, "captures": "electron", "zero_phonon_line_eV": 0.92, "relaxation_energy_eV": 0.45, "mean_phonon_energy_meV": 9, "huang_rhys_factor": 47.5, "classical_barrier_to_nonradiative_capture_eV": 0.12, "emission_peak_if_radiative_eV": 0.47, "emission_width_at_300_K_eV": 0.36}}, "ground_state": {"method": "r²SCAN+rVV10", "program": "our DFT code", "energy_above_hull_meV_per_atom": 30, "magnetic_order": "none"}, "notes_on_the_results": {"notes": ["Charges from +2 to 0 were calculated, in a supercell of 96 atoms whose images lie 12.4 Å apart. There, at one mean-value k-point, away from Γ, VASP relaxed 28 defect structures with PBEsol, and then, with r²SCAN+rVV10, the best at each charge that the defect held. A relaxation stops, often at its first step in the second functional, once it is predicted to gain under 4 meV more in the first or 8 meV in the second, and that gain is counted. One that runs out of steps may have up to 50 meV left. The size correction (after Kumagai and Oba) uses a static permittivity of 17 to 22 by axis. Each of three sites of Se had its own search through the charges. The numbers here are for the site Se6, on which the defect costs least in r²SCAN+rVV10, to within 0.1 eV, in mid-gap. Of the seven sites that Se has, only three were calculated.", "Aligned by the mean electrostatic potential, HSE06's valence-band top lies 0.14 eV below r²SCAN+rVV10's, and its conduction-band bottom 0.20 eV above r²SCAN+rVV10's, whose gap is 1.07 eV with the supercell's settings. Unless it is said below, a deep level stays put while those edges move, so its depth changes by that edge's shift.", "With r²SCAN+rVV10, VASP also relaxed the states that are stable or nearly so in a larger supercell, of 192 atoms whose images lie 16.4 Å apart, and corrected them likewise. That changed their energies by −0.07 eV at +2, −0.03 eV at +1 and 0.00 eV at 0. The results include those changes, while the structures, the relaxation that follows a capture and any other state's energy are the first cell's. Counting from the valence-band top, the first cell alone gave (+2/0) at 0.36 eV.", "The level (+2/0) takes more than one electron at once, but there the charge +1 lies 0.10 eV higher, so near that a negative U isn't shown.", "At a charge of +2, its 3 nearest Ge (at first 2.55 Å away) move by 0.4 to 0.8 Å outwards. At a charge of 0, its 3 nearest Ge (at first 2.55 Å away) move by 0.3 to 0.5 Å inwards.", "These energies put the crystal 30 meV per atom above its competing phases of other formulas, which is within the functional's error, so it is taken as level with them, which narrows the chemical potentials' range or fixes them.", "At a charge of +2 the defect can capture an electron from the conduction-band bottom, which frees 0.92 eV. The atoms then move, by 9.0 amu^½ Å in mass-weighted distance, and give 0.45 eV to phonons, so the emission peaks at 0.47 eV. Of that relaxation, 0.02 eV is the correction for the cell's size, mostly for the ions' polarisation beyond it. The motion and its forces are only those within the cell. By the forces that set off that motion, the phonons' mean energy is 9 meV, and so the Huang–Rhys factor is 47. That makes the band 0.15 eV wide at half its height in the cold, and 0.36 eV at 300 K. The two states' parabolas cross 0.12 eV up, which is the classical barrier to capture without light. Any error in HSE06's gap passes into these energies. This capture is at the level (+2/+1), 0.49 eV above the valence-band top and 0.92 eV below the conduction-band bottom. That isn't among the levels above, since the state at a charge of +1 misses being stable by 0.10 eV where it comes nearest. In that state, with one unpaired electron and 61% of the atoms' spin on two Ge, its 3 nearest Ge (at first 2.55 Å away) move by up to 0.8 Å outwards and 0.2 Å inwards. Stiff modes rule the phonons' mean energy, so the Huang–Rhys factor is a lower bound. In our tests in GaN, this method's emission peaks were 0.15 to 0.9 eV too low.", "No run was made at a negative charge, since the search stops where PBEsol shows no level of the defect's own for more electrons, so such a state isn't ruled out.", "The levels on the other sites are only for information, and are from r²SCAN+rVV10's energies in the first supercell, counted from HSE06's valence-band top. On Se1 it costs 0.05 eV more in mid-gap, and has (+2/0) at 0.37 eV; (0/−1) at 0.79 eV; (−1/−2) at 0.95 eV. On Se2 it costs 0.01 eV more in mid-gap, and has (+2/0) at 0.36 eV. Another site is within 0.1 eV of the cheapest somewhere in the gap, and its acceptor and deepest levels may differ from the reported site's by over 0.25 eV, so the real crystal may have both sites' levels.", "With the Fermi level at the conduction-band bottom, S on Se's site and a distant vacancy of S together cost 1.0 eV less, so there this vacancy may turn into such a pair. A separate search, for the crystal's doping limits, found this defect lower in the first supercell, with a formation energy at the valence-band top of 2.70 eV at a charge of −1 and 3.68 eV at −2, though perhaps on another site. So a stable charge or a level may be missing or wrong here.", "The remaining notes are on the crystal's structure and ground state.", "At its size, the gap in r²SCAN+rVV10 is typically 20 to 40% too narrow, by our tests, and can be under half the real one."]}, "run_times": {"this_property": ["Our DFT code, r²SCAN single point, 2 runs (32 atoms): 56 s (18 k-points) and 95 s (60 k-points) on 4 vCPUs (Intel Xeon).", "Our DFT code, r²SCAN single point with band energies (32 atoms, 18 k-points, bands at 68 k-points): 4 s on one H100 GPU.", "Our DFT code, r²SCAN single point with band energies, 2 runs (32 atoms): 54 s (32 k-points, bands at 4 k-points) and 77 s (18 k-points, bands at 52 k-points) on 4 vCPUs (Intel Xeon 6975P-C).", "Our DFT code, HSE06 single point with band energies (32 atoms, 12 k-points, bands at 9 k-points): 14 min on 32 vCPUs (Intel Xeon).", "Our DFT code, r²SCAN DFPT Γ-point phonons, permittivity and Born charges with their ground state (32 atoms, 48 k-points, 100-point k-mesh for the density and further k-points of its own for the field's response): 9.6 min on 32 vCPUs (AMD EPYC).", "pydefect, finite-size charge corrections, 30 runs: 2 to 3 s each on 4 vCPUs, summing to 64 s.", "Its runs, timed or not, include those on the perfect crystal, and any on an element, but not those behind its hull of competing phases."]}}